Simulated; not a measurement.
{"formula": "Cs2Li2NpS4", "space_group": "C2/m", "property": "electric field gradients and quadrupole couplings", "method": {"name": "r²SCAN+rVV10", "program": "dft", "known_error": "In our tests on 74 crystals, none a known magnet or with a U, 83 quadrupole couplings lay typically 10% from the measured ones, but small ones can be far off, and in four salts with nearly degenerate d orbitals Fe's Mössbauer splittings were mostly 1.6 to 3 times too large."}, "notes": ["The gradients are for atoms at rest. Vzz is the tensor's principal value of largest size. A coupling is the size of eQVzz/h, for the isotope's tabulated quadrupole moment Q (Stone, IAEA, INDC(NDS)-0833, 2021). A site's number counts its element's sites in the structure's order.", "Spin–orbit coupling is left out, which can move the gradients at and beside Np. In our tests it moved some heavy elements' by next to nothing, and Bi's in Bi₂Se₃ by over half.", "The gradients are those of the magnetic state, whose order, uneven filling of the orbitals or slight distortion can give a site a gradient or an asymmetry that the structure's symmetry forbids. Where it makes a site's atoms differ, the largest is given. An NQR line leaves out the hyperfine field of that order, which would split it.", "The remaining notes are on the crystal's structure and ground state.", "A partly filled 5f shell has several states in r²SCAN, and a calculation can end in one that is up to 0.1 eV per atom above the lowest, with another gap and another ranking of the magnetic orders.", "The ground state's moments on neptunium are the spins alone, without the orbital moments that spin–orbit coupling brings. The real moments on neptunium, and their order, may be quite different, or they may vanish.", "r²SCAN puts the filled 5f levels of neptunium too high and the empty ones too low, so the real gap may be much wider than r²SCAN's.", "With spin–orbit coupling a gap in r²SCAN+rVV10 is usually too narrow, so it needn't be nearer the real one than the gap without.", "r²SCAN+rVV10 can choose the wrong magnetic order, or give one to a crystal that really has none."], "caution": "Some of these results are doubtful; see the notes after them.", "structure": {"cell": {"a": 14.979, "b": 4.136, "c": 7.902, "beta": 108.66}, "sites": [["Cs", "4i", 0.1403, 0, 0.5621], ["Li", "4i", 0.3191, 0, 0.0151], ["Np", "2a", 0, 0, 0], ["S", "4i", 0.1885, 0, 0.1453], ["S", "4i", 0.4817, 0, 0.2159]], "relaxed_in": "r²SCAN+rVV10", "starting_structure": "a calculated one from the Alexandria database"}, "values": {"sites": {"Cs": {"Vzz_1e21_V_per_m2": -7.91, "asymmetry": 0.05, "isotope": "133Cs", "quadrupole_coupling_size_MHz": 0.656, "highest_NQR_line_MHz": 0.141}, "Li": {"Vzz_1e21_V_per_m2": -0.056, "asymmetry": 0.94, "Vzz_axis": "along b", "isotope": "7Li", "quadrupole_coupling_size_MHz": 0.054, "highest_NQR_line_MHz": 0.031}, "Np": {"Vzz_1e21_V_per_m2": null}, "S1": {"Vzz_1e21_V_per_m2": -0.93, "asymmetry": 0.93, "isotope": "33S", "quadrupole_coupling_size_MHz": 1.56, "highest_NQR_line_MHz": 0.885}, "S2": {"Vzz_1e21_V_per_m2": 1.05, "asymmetry": 0.64, "isotope": "33S", "quadrupole_coupling_size_MHz": 1.77, "highest_NQR_line_MHz": 0.941}}}, "ground_state": {"method": "r²SCAN+rVV10", "program": "dft", "energy_above_hull_meV_per_atom": 0, "magnetic_order": "antiferromagnetic"}, "notes_on_the_results": {"notes": ["In 10²¹ V/m², Vzz comes out as +18.7 (asymmetry 0.00) at Np. That isn't given as a value, since the f shell may be partly filled, and this calculation can't be relied on for which of its orbitals are filled.", "Where the asymmetry is near 1, Vzz's sign and axis say little."]}, "run_times": {"this_property": ["r²SCAN+rVV10 single point with electric field gradients (18 atoms, 100 k-points, spin-polarised): 5.1 min on 16 vCPUs (Intel Xeon)."]}}